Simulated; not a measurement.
{"formula": "Ni3RhCu", "space_group": "P2_1/m", "property": "plasma frequency and Fermi velocity", "method": {"name": "r²SCAN", "program": "The DFT code and BoltzTraP2 26.3.1", "known_error": "In our tests on 28 metals, its plasma frequencies missed the measured ones by 13% in the median and were mostly too high, most of all in the magnets Fe and FeSn, at 1.7 and 2.6 times the measured."}, "notes": ["BoltzTraP2 interpolated the bands from 1292 irreducible k-points. The sums over the Fermi surface are at 300 K, without spin–orbit coupling. The plasma frequency is Drude's, unscreened. All electrons are taken to have one mean free path λ, which isn't calculated. Correlations that make electrons heavier are left out.", "These are the figures of the magnetic order that is given, and can change much with that order.", "The remaining notes are on the crystal's structure and ground state.", "r²SCAN can give a metal moments that are too large, or that the real one lacks, and can choose the wrong order."], "caution": "The crystal's structure or ground state is in some doubt; see the notes after the results.", "values": {"plasma_frequency_eV": 4.24, "rms_fermi_velocity_1e5_m_per_s": 2.9, "resistivity_times_mean_free_path_1e-16_ohm_m2": 10.9, "lowest_plasma_frequency_eV": 4.08, "highest_plasma_frequency_eV": 4.4, "resistivity_times_mean_free_path_along_best_axis_1e-16_ohm_m2": 9.68, "resistivity_times_mean_free_path_along_worst_axis_1e-16_ohm_m2": 11.9, "spin_polarisation_of_current_percent": 56}, "structure": {"cell": {"a": 4.399, "b": 4.15, "c": 6.652, "beta": 108.83}, "sites": [["Ni", "2e", 0.0621, 0.25, 0.3033], ["Ni", "2e", 0.258, 0.25, 0.6947], ["Ni", "2e", 0.8724, 0.25, 0.8989], ["Rh", "2e", 0.4613, 0.25, 0.106], ["Cu", "2e", 0.668, 0.25, 0.5087]], "relaxed_in": "r²SCAN", "starting_structure": "a calculated one from the Alexandria database"}, "ground_state": {"method": "r²SCAN", "program": "dft", "energy_above_hull_meV_per_atom": 56, "magnetic_order": "ferromagnetic"}, "notes_on_the_results": {"notes": ["The plasma frequency is 4.40 eV at 9° from the normal to the ab plane, 4.22 at 9° from a and 4.08 along b, with a root mean square of 4.24.", "The resistivity times λ is 9.68 × 10⁻¹⁶ Ω m² along b, 11.3 at 18° from the normal to the ab plane and 11.9 at 18° from a, with a harmonic mean of 10.9.", "The mean plasma frequency is 3.74 eV for the majority spin and 1.99 eV for the minority spin, which add in squares. In these sums the two spins have 0.17 and 0.77 states per eV and atom, with root-mean-square velocities of 6.05 and 1.50 × 10⁵ m/s. With one relaxation time, the current's spin polarisation is 56%, in favour of the majority spin.", "The remaining notes are on the crystal's structure and ground state.", "The ground state leaves out spin–orbit coupling, which is strong on Rh, and can change or remove the moments, and with them the order and any gap."]}, "run_times": {"this_property": ["r²SCAN single point with band energies, 9 runs (10 atoms, 768 k-points, spin-polarised): from 23 s (bands at 262 k-points) to 76 s (bands at 320 k-points) on 16 vCPUs, summing to 8.5 min.", "BoltzTraP2, band interpolation and Boltzmann transport, 3 runs (10 atoms, 18 bands): from 19 s (185 irreducible k-points) to 30 s (1,292 irreducible k-points) on 4 vCPUs, summing to 73 s.", "Together these used 2.4 vCPU-hours."]}}